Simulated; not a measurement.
{"formula": "ZnC6H2O4N2·2H2O", "space_group": "P-1", "property": "dielectric response", "method": {"name": "r²SCAN perturbation theory for the field, and r²SCAN+rVV10 finite displacements for the vibrations, at 0 K", "program": "dft"}, "notes": ["Harmonic stretches of bonds to H lie several per cent above the real ones.", "Any group that turns in the real crystal, and would add to the static permittivity, is held here in one orientation.", "The indices and the reflectance, at normal incidence, hold well below the gap and above the vibrations, and the polarisability is by Clausius and Mossotti's relation. A single permittivity is a mean over directions, and the single index and the reflectance follow from the mean electronic permittivity. The principal indices are listed lowest first, and the birefringence is their spread.", "Tensors have x along a and y in the plane of a and b, and a Born tensor is that of the atom at its site's listed position, with a row for each direction of the field. An element's sites are numbered in the structure's order.", "The listed frequencies are harmonic, at Γ and transverse, with each degenerate set given once. Stability away from Γ wasn't calculated.", "The remaining notes are on the crystal's structure and ground state.", "The gap in r²SCAN+rVV10 is typically 20 to 30% too narrow, by our tests."], "values": {"static_permittivity": 4.82, "electronic_permittivity": 2.95, "ionic_permittivity": 1.87, "refractive_index": 1.72, "principal_refractive_indices": [1.487, 1.756, 1.887], "birefringence": 0.401, "reflectance_below_the_gap": 0.07, "electronic_polarisability_Å3_per_formula_unit": 18.0, "static_permittivity_tensor": [[5.16, -0.76, -0.48], [-0.76, 4.36, -0.11], [-0.48, -0.11, 4.95]], "electronic_permittivity_tensor": [[3.06, -0.5, -0.38], [-0.5, 2.68, -0.13], [-0.38, -0.13, 3.12]], "born_charges_e": [{"site": "Zn", "mean": 2.34, "tensor": [[1.96, 0.1, 0.03], [0.06, 2.35, -0.28], [0.32, -0.63, 2.72]]}, {"site": "C1", "mean": -0.01, "tensor": [[-0.07, 0.5, -0.28], [0.12, -0.06, 0.36], [0.35, -0.25, 0.11]]}, {"site": "C2", "mean": 0.01, "tensor": [[-0.09, -0.06, 0.6], [0.16, 0.25, -0.39], [0.06, 0.07, -0.12]]}, {"site": "C3", "mean": 1.77, "tensor": [[1.64, -0.84, -0.33], [-0.83, 1.36, -0.77], [-0.46, -0.51, 2.32]]}, {"site": "O1", "mean": -1.49, "tensor": [[-1.3, 0.33, 0.3], [0.19, -1.06, 0.63], [0.44, 0.45, -2.11]]}, {"site": "O2", "mean": -1.38, "tensor": [[-1.56, 0.75, 0.11], [0.91, -1.48, 0.08], [-0.01, 0.17, -1.1]]}, {"site": "O3", "mean": -1.36, "tensor": [[-1.6, 0.19, 0.26], [0.19, -1.2, -0.19], [0.21, -0.18, -1.29]]}, {"site": "N", "mean": -0.38, "tensor": [[-0.19, -0.24, 0.08], [-0.12, -0.27, 0.09], [-0.11, 0.26, -0.69]]}, {"site": "H1", "mean": 0.23, "tensor": [[0.25, -0.06, 0.08], [-0.05, 0.2, -0.05], [0.1, -0.09, 0.24]]}, {"site": "H2", "mean": 0.76, "tensor": [[0.87, -0.61, -0.38], [-0.6, 0.86, 0.41], [-0.25, 0.35, 0.56]]}, {"site": "H3", "mean": 0.68, "tensor": [[1.08, -0.01, -0.46], [0, 0.23, -0.02], [-0.5, 0.03, 0.72]]}], "infrared_active_frequencies_cm-1": [103, 147, 155, 178, 184, 236, 276, 292, 349, 408, 492, 530, 552, 696, 735, 775, 831, 936, 966, 1076, 1218, 1281, 1341, 1399, 1502, 1516, 1670, 3188, 3228, 3389], "permittivity_that_each_adds": [0.11, 0.16, 0.18, 0.25, 0.07, 0.18, 0.04, 0.25, 0.06, 0.01, 0.02, 0.04, 0.01, 0.1, 0.07, 0.01, 0.08, 0.0, 0.0, 0.01, 0.0, 0.01, 0.04, 0.02, 0.0, 0.01, 0.06, 0.01, 0.03, 0.04], "other_optical_frequencies_cm-1": [122, 139, 156, 180, 208, 235, 286, 289, 338, 412, 579, 684, 702, 715, 718, 797, 842, 897, 933, 986, 1182, 1314, 1403, 1560, 1572, 1614, 1657, 3187, 3228, 3379], "highest_polar_longitudinal_frequency_cm-1": 3451}, "structure": {"cell": {"a": 4.973, "b": 6.392, "c": 7.007, "alpha": 100.38, "beta": 102.99, "gamma": 112.57}, "sites": [["Zn", "1a", 0, 0, 0], ["C", "2i", 0.0938, 0.8758, 0.3796], ["C", "2i", 0.1058, 0.8575, 0.576], ["C", "2i", 0.2151, 0.7454, 0.247], ["O", "2i", 0.1916, 0.7724, 0.0697], ["O", "2i", 0.3351, 0.6288, 0.3233], ["O", "2i", 0.4365, 0.287, 0.1323], ["N", "2i", 0.0132, 0.9832, 0.695], ["H", "2i", 0.1978, 0.7459, 0.6371], ["H", "2i", 0.4274, 0.436, 0.1912], ["H", "2i", 0.4182, 0.6934, 0.9452]], "relaxed_in": "r²SCAN+rVV10", "starting_structure": "a measured one from the Crystallography Open Database"}, "ground_state": {"method": "r²SCAN+rVV10", "program": "dft", "energy_above_hull_meV_per_atom": 150, "magnetic_order": "none"}, "notes_on_the_results": {"notes": ["Of the 1.87 that the ions add to the mean permittivity, 0.25 comes from the vibration at 178 cm⁻¹ (kinetic energy 77% O and 15% Zn), 0.25 from that at 292 cm⁻¹ (64% O, 12% C and 11% H) and 0.18 from that at 155 cm⁻¹ (52% O, 23% C and 14% Zn). The lowest vibration that adds 0.1 or more is at 103 cm⁻¹ (45% O, 34% Zn and 17% C), and adds 0.11. The polar vibrations' mean frequency, weighted by what each adds and taken over inverse squares, is 209 cm⁻¹.", "The lowest optical vibration's kinetic energy is 45% O, 34% Zn and 17% C, and the highest one's 93% H.", "The structure's symmetry forbids piezoelectricity.", "The remaining notes are on the crystal's structure and ground state.", "Its volume ends 6% smaller than in the measured structure from which it began. The calculation leaves out thermal and zero-point expansion."], "on_the_method": {"known_error": "In our tests against measurements, in r²SCAN, electronic permittivities of main-group and closed-shell compounds were typically 4% too high (65 crystals), and static ones under 20 were 4% off (85, mostly measured at room temperature), but no tested crystal was molecular or hydrogen-bonded."}}, "run_times": {"this_property": ["r²SCAN+rVV10 finite-difference Γ-point phonons with their ground state (21 atoms, 96 k-points): 2.6 min on 16 vCPUs (AMD EPYC).", "r²SCAN DFPT permittivity and Born charges with their ground state (21 atoms, 96 k-points, further k-points of its own for the field's response): 17 s on 16 vCPUs (AMD EPYC).", "Together these used 46 vCPU-minutes."]}}